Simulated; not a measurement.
{"formula": "Ga", "space_group": "Cmcm", "property": "Bader charges", "method": {"name": "r²SCAN, with Bader's analysis of the density", "program": "our DFT code", "known_error": "In our tests on over 100 crystals, our DFT code's and VASP's mean charges of an element differed by 0.01 e in the median, and by about 0.3 e at most, in perchlorates, where our DFT code's match a calculation with all the electrons."}, "notes": ["A Bader charge is not an oxidation state: in a salt it's usually smaller, and in an alloy it also counts how the atoms share the space.", "Our own script averages the atoms' charges, and gives any maximum of the density on a bond between two like atoms of a non-metal or metalloid to those atoms.", "Electrons between the atoms, as in an electride, count as an atom's unless the density has a maximum there."], "caution": "The crystal's structure or ground state is in some doubt; see the notes after the results.", "values": {"mean_charges_e": {"Ga": 0.0}, "mean_basin_volumes_Å3": {"Ga": 18.1}}, "structure": {"cell": {"a": 2.737, "b": 7.925, "c": 3.344}, "sites": [["Ga", "4c", 0, 0.1338, 0.25]], "relaxed_in": "r²SCAN", "starting_structure": "a calculated one from the Materials Project"}, "ground_state": {"method": "r²SCAN", "program": "our DFT code", "energy_above_hull_meV_per_atom": 81, "magnetic_order": "none"}, "notes_on_the_results": {"notes": ["The remaining notes are on the crystal's structure and ground state.", "Another structure of this formula, a measured one (COD 9008085) in space group Cmce, lies 80 meV per atom below the crystal."]}, "run_times": {"this_property": ["Our DFT code, r²SCAN single point with Bader charges (2 atoms, 5,832 k-points): 13 s on 4 vCPUs (AMD EPYC)."]}}